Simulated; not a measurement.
{"formula": "NbNi15Sn4", "space_group": "P4/mmm", "property": "electric field gradients and quadrupole couplings", "method": {"name": "r²SCAN", "program": "our DFT code", "known_error": "In our tests on 74 crystals, 83 quadrupole couplings of various elements lay typically 10% from the measured ones, and within 25% four times in five, though small ones can be far off."}, "notes": ["The gradients are for atoms at rest. Vzz is the tensor's principal value of largest size. A coupling is the size of eQVzz/h, for the isotope's tabulated quadrupole moment Q (Stone, IAEA, INDC(NDS)-0833, 2021). A site's number counts its element's sites in the structure's order.", "Spin–orbit coupling is left out, which can move the gradients at and beside Sn. In our tests it moved some heavy elements' by next to nothing, and Bi's in Bi₂Se₃ by over half."], "caution": "Some of these results are doubtful; see the notes after them.", "values": {"sites": {"Nb": {"Vzz_1e21_V_per_m2": 2.81, "asymmetry": 0.0, "Vzz_axis": "along c", "isotope": "93Nb", "quadrupole_coupling_size_MHz": 21.8, "highest_NQR_line_MHz": 3.63}, "Ni1": {"Vzz_1e21_V_per_m2": -4.2, "asymmetry": 0.0, "isotope": "61Ni", "quadrupole_coupling_size_MHz": 16.5, "highest_NQR_line_MHz": 8.23}, "Ni2": {"Vzz_1e21_V_per_m2": -4.21, "asymmetry": 0.04, "isotope": "61Ni", "quadrupole_coupling_size_MHz": 16.5, "highest_NQR_line_MHz": 8.24}, "Ni3": {"Vzz_1e21_V_per_m2": -3.65, "asymmetry": 0.0, "isotope": "61Ni", "quadrupole_coupling_size_MHz": 14.3, "highest_NQR_line_MHz": 7.16}, "Ni4": {"Vzz_1e21_V_per_m2": -4.24, "asymmetry": 0.0, "isotope": "61Ni", "quadrupole_coupling_size_MHz": 16.6, "highest_NQR_line_MHz": 8.29}, "Ni5": {"Vzz_1e21_V_per_m2": -3.97, "asymmetry": 0.41, "isotope": "61Ni", "quadrupole_coupling_size_MHz": 15.6, "highest_NQR_line_MHz": 7.99}, "Ni6": {"Vzz_1e21_V_per_m2": -4.12, "asymmetry": 0.04, "isotope": "61Ni", "quadrupole_coupling_size_MHz": 16.1, "highest_NQR_line_MHz": 8.07}, "Sn1": {"Vzz_1e21_V_per_m2": 1.32, "asymmetry": 0.0}, "Sn2": {"Vzz_1e21_V_per_m2": 0.07, "asymmetry": 0.0}}}, "structure": {"cell": {"a": 3.682, "c": 18.344}, "sites": [["Nb", "1a", 0, 0, 0], ["Ni", "1c", 0.5, 0.5, 0], ["Ni", "2e", 0, 0.5, 0.5], ["Ni", "2h", 0.5, 0.5, 0.197], ["Ni", "2h", 0.5, 0.5, 0.3987], ["Ni", "4i", 0, 0.5, 0.0956], ["Ni", "4i", 0, 0.5, 0.2985], ["Sn", "2g", 0, 0, 0.1993], ["Sn", "2g", 0, 0, 0.3999]], "relaxed_in": "r²SCAN", "starting_structure": "a calculated one from the Alexandria database"}, "ground_state": {"method": "r²SCAN", "program": "our DFT code", "energy_above_hull_meV_per_atom": 0, "magnetic_order": "none"}, "notes_on_the_results": {"notes": ["By Löwdin's projections, Nb's d orbitals hold 4.41 electrons, and dxy + dx²−y² − (dxz + dyz)/2 − dz² is +0.07, with z along the axis of Vzz. These counts move charge from anions to cations, so they compare only between sites with like neighbours, and to about 0.03 electron. A positive imbalance makes Vzz more positive, but uneven p orbitals, which aren't counted, often outweigh it.", "The gradient at Ni1, Ni2, Ni3, Ni4, Ni5 and Ni6 is less sure than the known error says. In our repeats of gradients over 0.3 × 10²¹ V/m² that passed our other checks, our DFT code's and VASP's sizes differed by over a quarter at 17 of 48 sites of Ni and 12 of 44 of Ir, against 4% of all others.", "At Ni1, Ni2, Ni3, Ni4, Ni5, Ni6, Sn1 and Sn2, a coarser mesh of k-points may change the gradient by up to a quarter, or by 0.04 × 10²¹ V/m² where it is small."]}, "run_times": {"this_property": ["Our DFT code, r²SCAN single point with electric field gradients, 2 runs (20 atoms): 24 s (392 k-points) and 62 s (864 k-points) on 16 vCPUs.", "Our DFT code, r²SCAN single point (20 atoms, 900 k-points): 39 s on 16 vCPUs (AMD EPYC).", "Together these used 33 vCPU-minutes."]}}